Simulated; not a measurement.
{"formula": "Y2Pd5Zn2In", "space_group": "P4/mbm", "property": "Bader charges", "method": {"name": "r²SCAN, with Bader's analysis of the density", "program": "our DFT code", "known_error": "In our tests on over 100 crystals, our DFT code's and VASP's mean charges of an element differed by 0.01 e in the median, and by about 0.3 e at most, in perchlorates, where our DFT code's match a calculation with all the electrons."}, "notes": ["A Bader charge is not an oxidation state: in a salt it's usually smaller, and in an alloy it also counts how the atoms share the space.", "Our own script averages the atoms' charges, and gives any maximum of the density on a bond between two like atoms of a non-metal or metalloid to those atoms.", "Electrons between the atoms, as in an electride, count as an atom's unless the density has a maximum there."], "structure": {"cell": {"a": 9.701, "c": 3.768}, "sites": [["Y", "4g", 0.1765, 0.6765, 0], ["Pd", "2c", 0, 0.5, 0.5], ["Pd", "8j", 0.0674, 0.2089, 0.5], ["Zn", "4g", 0.3798, 0.8798, 0], ["In", "2a", 0, 0, 0]], "relaxed_in": "r²SCAN", "starting_structure": "a calculated one from the Alexandria database"}, "values": {"mean_charges_e": {"Y": 1.76, "Pd": -0.81, "Zn": 0.06, "In": 0.4}, "mean_basin_volumes_Å3": {"Y": 15.1, "Pd": 20.6, "Zn": 12.8, "In": 18.7}}, "ground_state": {"method": "r²SCAN", "program": "our DFT code", "energy_above_hull_meV_per_atom": 49, "magnetic_order": "none"}, "run_times": {"this_property": ["Our DFT code, r²SCAN single point with Bader charges (20 atoms, 252 k-points): 94 s on 16 vCPUs (Intel Xeon)."]}}